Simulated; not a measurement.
{"formula": "NpOS", "space_group": "P4/nmm", "property": "magnetic ground state among collinear orders", "method": {"name": "r²SCAN", "program": "dft", "known_error": "On compounds of Ce, Yb and the actinides in our tests, it told rightly whether a magnet has a net moment or is an antiferromagnet in 29 of 41, and gave moments to 30 of 43 that have no magnetic order."}, "notes": ["The moments are spins alone, and a site's is that within a sphere whose radius is about 0.4 of its atom's shortest bond.", "The values with spin–orbit coupling rest on a further run, with no atom moved and the spins started along c. All the others leave it out.", "The polarisation is averaged over about 0.1 eV.", "A partly filled 5f shell has several states in r²SCAN, and a calculation can end in one that is up to 0.1 eV per atom above the lowest, with another gap and another ranking of the magnetic orders.", "The moments on neptunium are the spins alone, without the orbital moment, which opposes the spin and is usually as large or larger. The real moments on neptunium, and their order, may be quite different, or they may vanish.", "Without a U, r²SCAN can turn an insulating oxide or halide with moments into a metal.", "r²SCAN can give a metal moments that are too large, or that the real one lacks, and can choose the wrong order."], "caution": "Some of these results are doubtful; see the notes after them.", "values": {"magnetic_order": "ferromagnetic", "kind_of_order_is_decided_in_this_method": true, "net_moment_μB_per_formula_unit": 3.0, "magnetisation_T": 0.71, "site_moments_μB": {"Np": 2.7, "O": -0.04, "S": -0.09}, "spin_polarisation_at_fermi_level_percent": 100, "whole_band_gap_of_the_insulating_spin_eV": 1.21, "with_spin_orbit": {"sizes_of_spin_moments_μB": {"Np": 2.56}, "net_spin_moment_μB_per_formula_unit": 2.86}, "without_it_on_the_same_k_points": {"sizes_of_spin_moments_μB": {"Np": 2.7}, "net_spin_moment_μB_per_formula_unit": 3.0}, "list_of_orders_from_another_structure_or_filling": [{"order": "parallel spins", "energy_meV_per_magnetic_atom": 0}, {"order": "spins opposed in all of the Np–Np pairs at 3.78 Å, none at 4.89 Å and none at 5.40 Å", "energy_meV_per_magnetic_atom": 4.5}, {"order": "spins opposed in none of the Np–Np pairs at 3.78 Å, all at 4.89 Å and none at 5.40 Å", "energy_meV_per_magnetic_atom": 8.9}, {"order": "spins opposed in all of the Np–Np pairs at 3.78 Å, all at 4.89 Å and none at 5.40 Å", "energy_meV_per_magnetic_atom": 13.0}]}, "structure": {"origin_choice": 2, "cell": {"a": 3.821, "c": 6.723}, "sites": [["Np", "2c", 0.25, 0.25, 0.1966], ["O", "2a", 0.75, 0.25, 0], ["S", "2c", 0.25, 0.25, 0.6347]], "relaxed_in": "r²SCAN", "starting_structure": "a measured one from the Crystallography Open Database"}, "ground_state": {"method": "r²SCAN", "program": "dft", "energy_above_hull_meV_per_atom": 0}, "notes_on_the_results": {"notes": ["By their coarse meshes of k-points, the list's energies can be several meV off.", "The runs in the list of orders had another structure, spin state or filling of the orbitals than the ground state, so their energies don't measure the coupling of its spins.", "This is the lowest state found from 19 collinear starts. The list's distances and energies, per Np, are from rougher runs with fewer k-points, on one structure close to the final one. With the two compared states relaxed and with the full k-points, the best other state lies 4.4 meV per Np higher. The list leaves out further states, from +18.5 up.", "Parallel spins gain 274 meV per Np on leaving the crystal's symmetry, under which the electrons share a degenerate level's orbitals equally. That comes from filling some of those orbitals rather than others, together with the distortion, and mostly from the filling if the atoms hardly move.", "Spin–orbit coupling, which the search of orders leaves out, splits an f shell's levels by itself, so the real crystal may gain nothing by distorting.", "A distortion to a lower symmetry strains the crystal by up to 0.2% and shifts atoms by up to 0.02 Å, which is averaged out in the structure that is given.", "It is a half-metal, with its gap in the minority spin. r²SCAN puts the filled 5f levels of neptunium too high and the empty ones too low, which can close a gap, and then makes its magnetic order and spin polarisation unreliable."]}}